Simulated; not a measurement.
{"formula": "Y3NiRh2In3", "space_group": "P-62m", "property": "relaxed structure and formation energy", "method": {"name": "r²SCAN", "program": "dft", "known_error": "On alloys and other crystals with few anions or none in our tests, it missed measured formation enthalpies by 0.05 eV per atom and volumes by 1.5% on average. Its competing phases and elements may have used any of our builds. Put on one zero, their energies agreed within 0.13 meV per atom in nine of ten, but about one magnetic run in fifty ended in another state."}, "notes": ["A learned potential took the relaxation's first steps, and DFT finished it. No distortion of lower symmetry was looked for, except any that an order of spins or orbitals brings, so the crystal may be unstable against one.", "The hull is built from a list of measured and predicted phases of these elements, in the same method. Most of those were relaxed by a learned potential and then loosely by DFT, which in a few left the potential's cell as it was.", "In our tests the cohesive energies of 22 transition metals missed by 0.4 eV per atom on average, and a compound carries its elements' errors in proportion.", "The states at the Fermi level are averaged over about 0.1 eV.", "The formation energy is relative to hcp Y (ferromagnetic in r²SCAN, unlike the real metal; the moments lower that metal by about 40 meV per Y atom), ferromagnetic fcc Ni, fcc Rh and tetragonal In.", "Our list of phases has no other structure of this formula, so none was compared."], "structure": {"cell": {"a": 7.49, "c": 3.82}, "sites": [["Y", "3f", 0.4109, 0, 0], ["Ni", "1a", 0, 0, 0], ["Rh", "2d", "1/3", "2/3", 0.5], ["In", "3g", 0.7521, 0, 0.5]], "relaxed_in": "r²SCAN", "before_relaxation": {"source": "a calculated one from the Open Quantum Materials Database", "space_group": "P-62m", "cell": {"a": 7.517, "c": 3.863}, "sites": [["Y", "3f", 0.4096, 0, 0], ["Ni", "1a", 0, 0, 0], ["Rh", "2d", "1/3", "2/3", 0.5], ["In", "3g", 0.7516, 0, 0.5]]}}, "values": {"formation_energy_eV_per_atom": -0.755, "energy_above_hull_meV_per_atom": 0, "cohesive_energy_eV_per_atom": 4.65, "band_gap_eV": 0.0, "states_at_fermi_level_per_eV_per_atom": 0.55, "unenhanced_sommerfeld_coefficient_mJ_per_K2_per_mol_of_atoms": 1.31, "density_g_per_cm3": 7.84, "volume_Å3_per_atom": 20.62, "magnetic_order": "none", "dimensions_of_bonding": 3, "is_polar": false, "nearest_neighbours_Å": {"Ni–In": 2.66, "Rh–In": 2.87, "Y–Rh": 2.96}, "neighbours": {"Y": "4 Rh at 2.96 Å, 1 Ni at 3.08 Å and 6 In (2 at 3.19 and 4 at 3.29 Å)", "Ni": "6 In at 2.66 Å and 3 Y at 3.08 Å", "Rh": "3 In at 2.87 Å and 6 Y at 2.96 Å", "In": "2 Ni at 2.66 Å, 2 Rh at 2.87 Å, 6 Y (2 at 3.19 and 4 at 3.29 Å) and 2 In at 3.22 Å"}, "shortest_distances_of_other_pairs_Å": {"Y–Y": 3.82, "Ni–Ni": 3.82, "Rh–Rh": 3.82}, "lowest_mixture_of_other_formulas": [{"formula": "YRhIn", "space_group": "Pnma", "share_of_atoms": 0.5, "formation_energy_eV_per_atom": -0.839, "structure_is_by_analogy": true}, {"formula": "Y3Rh2In4", "space_group": "P-6", "share_of_atoms": 0.25, "formation_energy_eV_per_atom": -0.789, "structure_is_by_analogy": true}, {"formula": "Y2Ni2In", "space_group": "Cmmm", "share_of_atoms": 0.139, "formation_energy_eV_per_atom": -0.537, "structure_is_from": "the Materials Project"}, {"formula": "YNi2In", "space_group": "Pmma", "share_of_atoms": 0.111, "formation_energy_eV_per_atom": -0.466, "structure_is_by_analogy": true}], "energy_above_that_mixture_meV_per_atom": -13}, "notes_on_the_results": {"notes": ["The relaxed crystal is itself among the listed phases, one from OQMD.", "No lower state came from starting with parallel or opposed spins."]}, "run_times": {"relaxation_and_ground_state": ["The learned potential PET-OMat, first guess at the structure, which DFT may not use (9 atoms): 9 s on 4 vCPUs (Intel Xeon).", "r²SCAN single point, 10 runs: from 10 s (9 atoms, 225 k-points, light settings) to 38 s (18 atoms, 5×5×5 k-mesh, spin-polarised, light settings) on 4 vCPUs (AMD EPYC), summing to 3.1 min.", "r²SCAN single point, 2 runs (18 atoms, spin-polarised, light settings): 33 s (180 k-points) and 39 s (162 k-points) on 16 vCPUs (AMD EPYC).", "r²SCAN relaxation (9 atoms, 250 k-points, 6 steps): 28 s on 4 vCPUs (AMD EPYC).", "r²SCAN relaxation (9 atoms, 637 k-points, 6 steps): 18 s on 16 vCPUs (AMD EPYC).", "r²SCAN single point with band energies (9 atoms, 270 k-points, bands at 128 k-points): 12 s on 16 vCPUs (AMD EPYC).", "Together these used 42 vCPU-minutes."]}}